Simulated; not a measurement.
{"formula": "MnNi2Al3", "space_group": "P4/mmm", "property": "magnetic ground state among collinear orders", "method": {"name": "r²SCAN", "program": "dft", "known_error": "On metals of V to Ni other than oxides and halides in our tests, it told rightly whether a magnet has a net moment or is an antiferromagnet in 82 of 96, made strong magnets' net moments 14% too large on average, and gave moments to 13 of 22 that have no magnetic order. Its competing phases and elements may have used any of our builds. Put on one zero, their energies agreed within 0.13 meV per atom in nine of ten, but about one magnetic run in fifty ended in another state."}, "notes": ["The moments are spins alone, and a site's is that within a sphere whose radius is about 0.4 of its atom's shortest bond.", "A label such as Al2 counts that element's sites, in the structure's order.", "The polarisation is averaged over about 0.1 eV.", "Moments that are too large can reverse the polarisation's sign, as they do in iron.", "In our tests r²SCAN made most magnetic metals' net moments too large, a few by over half. A weak moment can be several times too large, and even a large one may not be real."], "caution": "Some of these results are doubtful; see the notes after them.", "values": {"magnetic_order": "ferromagnetic", "kind_of_order_is_decided_in_this_method": false, "net_moment_μB_per_formula_unit": 2.94, "magnetisation_T": 0.46, "site_moments_μB": {"Mn": 3.11, "Al2": -0.06}, "spin_polarisation_at_fermi_level_percent": 1, "list_of_orders": [{"order": "parallel spins", "energy_meV_per_magnetic_atom": 0}, {"order": "spins opposed in none of the Mn–Mn pairs at 2.83 Å and all at 9.32 Å", "energy_meV_per_magnetic_atom": 11.5}, {"order": "spins opposed in 1/4 of the Mn–Mn pairs at 2.83 Å and none at 9.32 Å", "energy_meV_per_magnetic_atom": 59}, {"order": "spins opposed in 1/4 of the Mn–Mn pairs at 2.83 Å and all at 9.32 Å", "energy_meV_per_magnetic_atom": 60}, {"order": "spins opposed in all of the Mn–Mn pairs at 2.83 Å and none at 9.32 Å", "energy_meV_per_magnetic_atom": 185}]}, "structure": {"cell": {"a": 2.83, "c": 9.317}, "sites": [["Mn", "1a", 0, 0, 0], ["Ni", "2g", 0, 0, 0.3445], ["Al", "1d", 0.5, 0.5, 0.5], ["Al", "2h", 0.5, 0.5, 0.1869]], "relaxed_in": "r²SCAN", "starting_structure": "a calculated one from the Alexandria database"}, "ground_state": {"method": "r²SCAN", "program": "dft", "energy_above_hull_meV_per_atom": 8}, "notes_on_the_results": {"notes": ["By their coarse meshes of k-points, the list's energies can be several meV off.", "The magnetic order is undecided, since the lowest states are too close to rank with confidence. One of them has opposed spins and no net moment, and the values are for another.", "This is the lowest state found from nine collinear starts. The list's distances and energies, per Mn, are from rougher runs with fewer k-points, on the structure relaxed from parallel spins. With the full k-points, and relaxed only where that promised a gain, the best other state lies 2.4 meV per Mn higher. The list leaves out further states, from +86 up."]}}